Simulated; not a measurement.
{"formula": "Ca3Rh2Ge3O12", "space_group": "Ia-3d", "property": "spin–orbit splittings at the band edges", "method": {"name": "r²SCAN with spin–orbit coupling", "program": "dft", "known_error": "In our tests on 11 semiconductors with no atom heavier than tellurium, r²SCAN's split-off energies were typically 5% under the measured ones (in Carrier and Wei, arXiv:cond-mat/0403409), while its gaps are usually too narrow, and its spin splittings have had only one test against measurement (Sakano et al., arXiv:1205.3005)."}, "notes": ["The bands, and so the gap, were made self-consistent with spin–orbit coupling, with no atom moved.", "The crystal has an inversion, which with time reversal keeps every level twofold, so no band's spins are split.", "The remaining notes are on the crystal's structure and ground state.", "In our tests on compounds of Rh, Ir, Pd, Pt or Au with oxygen or a halogen, the gap in r²SCAN was typically 30 to 50% narrower than HSE06's, which may itself be too wide."], "structure": {"cell": {"a": 12.36}, "sites": [["Ca", "24c", 0.125, 0, 0.25], ["Rh", "16a", 0, 0, 0], ["Ge", "24d", 0.375, 0, 0.25], ["O", "96h", 0.0338, 0.0532, 0.6536]], "relaxed_in": "r²SCAN", "starting_structure": "a calculated one from the Materials Project"}, "values": {"r²SCAN_gap_without_the_coupling_eV": 2.13, "r²SCAN_gap_with_the_coupling_eV": 2.1, "valence_top_at": "Γ", "conduction_bottom_at": "Γ", "valence_spin_splitting_meV": 0, "valence_spin_splitting_coefficient_α_eV_Å": 0, "conduction_spin_splitting_meV": 0, "conduction_spin_splitting_coefficient_α_eV_Å": 0}, "ground_state": {"method": "r²SCAN", "program": "dft", "energy_above_hull_meV_per_atom": 0, "magnetic_order": "none"}, "notes_on_the_results": {"notes": ["Without the coupling, the valence edge at Γ is a threefold level. With it, the second pair of levels there lies under 1 meV lower than the first, and the third 17 meV lower. The closest fit to one threefold level has a split-off energy of 17 meV. That doesn't count as a value, since without the coupling another level lies only 99 meV beyond it, and may be among those pairs.", "Without the coupling, the conduction edge at Γ is a threefold level. With it, the second pair of levels there lies 25 meV higher than the first, and the third 25 meV higher. The closest fit to one threefold level has a split-off energy of 25 meV. That doesn't count as a value, since without the coupling another level lies only 28 meV beyond it, and may be among those pairs."]}, "run_times": {"this_property": ["r²SCAN+SOC single point with band energies (80 atoms, 3×3×3 k-mesh, with a search for the band edges over many further k-points): 55 s on 16 vCPUs (AMD EPYC)."]}}